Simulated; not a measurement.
{"material": "Ni on GaAs(110)", "family": "semiconductors under one contact", "design": {"semiconductor": "GaAs", "face": "(110)", "contact": "Ni"}, "name": "Ni on GaAs(110)", "semiconductor": "GaAs", "semiconductor_face": "(110)", "contact": "Ni", "contact_structure": "fcc", "contact_space_group": "Fm-3m", "spin": "collinear, started from parallel moments", "terminating_element": null, "segregated_element": null, "method": "Periodic cells of alternating semiconductor and contact, each with two interfaces and its own orientation of the contact, which takes the strain. The learned potential PET-MAD chose each cell's endings and arrangement. Our DFT code then relaxed all but the semiconductor's middle in r²SCAN (PAW, 480 eV). A barrier joins r²SCAN's Fermi level to the bulk's HSE06 band edges through the electrostatic potential in that middle, with spin–orbit coupling in the valence edge. It and the interface energy are means of the cell's two interfaces. The interface energy is against the bulk semiconductor and the strained contact, whose strain energy is r²SCAN's, at the chemical potentials given, which are in the middle of any range that is left free, and against the pure element for any added atoms. What any stress in that crystal adds to their difference is taken out. The comparison with measurements doesn't test that strain energy. The interface energy with no reservoir has each cell at the potentials that favour it least, of those that the two crystals allow. A relaxation has settled once its forces are under 0.12 eV/Å and the next step promises under 0.03 eV, or once they are under 0.35 eV/Å and two steps have gained under 0.03 eV.", "check_against_measurements": {"summary": "The calculated electron barriers were compared with 84 published values, for cleanly laid metals and a few silicides on 16 semiconductors, and their difference between two semiconductors under one contact was 0.42 eV off (root mean square), or 0.38 eV without two partly finished cases. Diamond, SiC, GaN and ZnO were then set aside, as their barriers had been 0.6 to 1.2 eV off in separate checks of changing the contact, and on the other eleven it was 0.30 eV off, against 0.58 eV for predicting none, with barriers that were 0.16 eV too low on average, and nearly 0.4 eV on ZnS, ZnTe and CdTe. The difference between two contacts on one III–V crystal was worse than predicting none, and so was that between two nitrides or other such compounds on Si or Ge. On Ge, counting a later comparison, six of the seven contacts that were calculated under 0.35 eV measure 0.49 to 0.60. The ordered alloys, InAs, GaSb, AlSb, AlP, BP, BAs, BeTe, CdSe, the polar faces of CdS, compound contacts on any of these but Si and Ge, hole barriers, interface energies and the effect of changing the face are unchecked.", "properties": {"electron barrier": {"bar": "missed, with an error in a change of 0.42 eV, against a bar of 0.40 and 1.50 for predicting no change, once two partly finished cases are counted", "least_change_taken_as_resolved": "0.45 eV"}}, "failed": {"a barrier's change between two contacts on one III–V crystal": "an error in a change of 0.22 eV, against a bar of 0.40 and 0.17 for predicting no change", "a barrier's change between two nitrides or other such compounds on Si or Ge": "an error in a change of 0.36 eV, against a bar of 0.40 and 0.26 for predicting no change"}}, "notes": ["arsenic's chemical potential is against its layers as r²SCAN relaxed them, which lie much further apart than in grey arsenic", "every interface is clean and at 0 K; the search lets the outer 3 to 4 Å of each crystal mix, which for a reactive metal can take up most or all of the contact, as that may be only 11 Å thick", "the search is short and can miss the lowest arrangement, and the barriers have no image lowering or band bending", "the k-mesh is shifted to leave out the zone's centre, so states at a band's very edge aren't sampled; a negative barrier means that the Fermi level lies in the band, and its size is rough", "VASP supplied the band edges' small steps from the k-mesh to the true extrema, and the spin–orbit shift"], "caution": "Some of these results are doubtful; see the notes after them.", "electron_barrier_eV": 0.56, "hole_barrier_eV": 0.66, "hse06_band_gap_eV": 1.23, "interface_energy_J_per_m2": 0.8, "interface_energy_with_no_reservoir_J_per_m2": 0.81, "values_are": "means over the cells", "cells_without_a_result": 0, "barrier_standard_error_eV": 0.07, "barrier_standard_error_is": "from the 0.14 eV by which such a contact's cells usually scatter", "chemical_potentials_against_the_elements_eV": {"Ga": -0.45, "As": -0.45, "Ni": 0.0}, "cells": [{"contact_face": "(110)", "contact_strains_percent": [-0.1, -0.1], "area_angstrom2": 68.2, "formula": "As39Ga39Ni83", "electron_barrier_eV": 0.53, "hole_barrier_eV": 0.7, "interface_energy_J_per_m2": 0.77, "rough_electron_barriers_at_the_semiconductors_upper_and_lower_faces_from_the_field_in_its_middle_eV": [0.46, 0.59], "k_mesh": [4, 4, 1], "largest_force_eV_per_angstrom": 0.042, "relaxation_settled": true, "thickest_mixed_layer_angstrom": 1.6, "contact_atoms": 83, "contact_atoms_over_3.6_angstrom_from_the_semiconductors": 39, "structure_from_the_learned_potential": {"lattice_angstrom": [[4.01, 5.671, 0.0], [-8.019, 5.671, 0.0], [-3.957, 0.538, 37.905]], "species": ["Ni", "Ni", "Ni", "Ni", "Ni", "Ni", "Ni", "Ni", "Ni", "Ni", "Ni", "Ni", "Ni", "Ni", "Ni", "Ni", "Ni", "Ni", "Ga", "As", "Ni", "Ni", "Ni", "Ni", "Ga", "As", "As", "Ga", "Ni", "Ni", "Ni", "As", "Ga", "As", "As", "Ga", "Ga", "Ga", "Ga", "Ga", "As", "As", "As", "Ga", "As", "Ga", "As", "Ga", "As", "Ga", "As", "Ga", "As", "Ga", "As", "Ga", "As", "Ga", "As", "Ga", "As", "Ga", "As", "Ga", "As", "Ga", "As", "Ga", "As", "Ga", "As", "Ga", "As", "Ga", "As", "Ga", "As", "Ga", "As", "Ga", "As", "Ga", "As", "Ga", "As", "As", "As", "As", "Ga", "Ga", "Ga", "Ga", "Ga", "Ga", "As", "As", "As", "As", "Ni", "Ni", "Ni", "Ga", "As", "As", "Ga", "Ni", "Ni", "Ni", "Ni", "Ni", "Ga", "Ni", "Ni", "Ni", "Ni", "Ni", "Ni", "Ni", "Ni", "Ni", "Ni", "Ni", "Ni", "Ni", "Ni", "Ni", "Ni", "Ni", "Ni", "Ni", "Ni", "Ni", "Ni", "Ni", "Ni", "Ni", "Ni", "Ni", "Ni", "Ni", "Ni", "Ni", "Ni", "Ni", "Ni", "Ni", "Ni", "Ni", "Ni", "Ni", "Ni", "Ni", "Ni", "Ni", "Ni", "Ni", "Ni", "Ni", "Ni", "Ni", "Ni"], "cartesian_positions_angstrom": [[0.322, 6.11, -15.878], [-1.68, 3.261, -15.866], [-5.713, 6.094, -15.834], [-1.683, 7.53, -15.858], [0.319, 1.834, -15.819], [-3.697, 8.917, -15.807], [-3.703, 4.67, -15.835], [2.325, 4.674, -15.805], [0.339, 3.948, -14.655], [-1.692, 5.428, -14.668], [2.315, 6.823, -14.636], [-3.707, 11.047, -14.596], [-5.701, 8.2, -14.577], [-1.685, 9.615, -14.579], [-3.717, 6.784, -14.561], [0.346, 8.234, -14.533], [0.295, 6.047, -13.478], [-1.677, 3.447, -13.386], [-1.66, 7.486, -13.386], [-3.667, 4.687, -13.355], [-5.7, 6.044, -13.317], [-3.689, 8.87, -13.301], [0.253, 1.836, -13.294], [2.326, 4.7, -13.239], [1.988, 7.122, -12.298], [-3.559, 10.871, -12.211], [0.22, 4.079, -12.19], [-5.66, 8.144, -12.11], [-1.504, 9.515, -12.0], [-3.666, 6.714, -11.963], [-1.548, 5.554, -11.797], [-1.951, 7.608, -10.584], [-4.378, 5.146, -10.306], [1.959, 6.998, -9.893], [-5.855, 7.166, -9.866], [-0.085, 5.679, -9.971], [-7.922, 5.864, -9.832], [-1.986, 8.427, -8.1], [-2.033, 2.86, -7.987], [-5.969, 8.594, -7.941], [-4.018, 4.238, -8.05], [-0.034, 4.249, -8.003], [-3.934, 9.922, -8.009], [-4.01, 5.671, -6.015], [-2.005, 7.088, -6.015], [0.0, 0.0, -6.015], [-6.015, 7.088, -6.015], [0.0, 5.671, -6.015], [-2.005, 1.418, -6.015], [-2.005, 8.506, -4.01], [-4.01, 4.253, -4.01], [2.005, 2.835, -4.01], [-4.01, 9.924, -4.01], [-2.005, 2.835, -4.01], [0.0, 4.253, -4.01], [-4.01, 5.671, -2.005], [-2.005, 7.088, -2.005], [0.0, 0.0, -2.005], [-6.015, 7.088, -2.005], [0.0, 5.671, -2.005], [-2.005, 1.418, -2.005], [-2.005, 8.506, 0.0], [-4.01, 4.253, 0.0], [2.005, 2.835, 0.0], [-4.01, 9.924, 0.0], [-2.005, 2.835, 0.0], [0.0, 4.253, 0.0], [-4.01, 5.671, 2.005], [-2.005, 7.088, 2.005], [0.0, 0.0, 2.005], [-6.015, 7.088, 2.005], [0.0, 5.671, 2.005], [-2.005, 1.418, 2.005], [-2.005, 8.506, 4.01], [-4.01, 4.253, 4.01], [2.005, 2.835, 4.01], [-4.01, 9.924, 4.01], [-2.005, 2.835, 4.01], [0.0, 4.253, 4.01], [-4.01, 5.671, 6.015], [-2.005, 7.088, 6.015], [0.0, 0.0, 6.015], [-6.015, 7.088, 6.015], [0.0, 5.671, 6.015], [-2.005, 1.418, 6.015], [-3.948, 9.872, 7.995], [-0.06, 4.271, 8.021], [-4.002, 4.258, 8.045], [-6.026, 8.607, 7.921], [-2.017, 2.829, 8.025], [-1.98, 8.422, 8.115], [-3.928, 11.364, 9.889], [-4.133, 5.789, 9.956], [-0.078, 5.656, 10.03], [-6.054, 7.243, 9.888], [1.997, 6.909, 9.933], [-1.968, 7.425, 10.567], [-3.23, 3.912, 11.599], [-1.38, 5.306, 11.943], [-1.478, 9.267, 12.099], [-3.527, 6.455, 12.15], [-5.521, 7.918, 12.211], [-3.483, 10.698, 12.273], [0.354, 3.88, 12.37], [2.113, 6.886, 12.37], [2.418, 4.534, 13.347], [0.324, 1.654, 13.391], [-3.614, 8.7, 13.404], [-1.661, 3.234, 13.468], [-5.655, 5.869, 13.428], [-1.571, 7.308, 13.505], [0.383, 5.9, 13.605], [-3.694, 4.532, 13.67], [-5.647, 8.039, 14.69], [-3.653, 6.656, 14.715], [0.386, 8.055, 14.752], [-3.648, 10.882, 14.714], [-1.652, 9.433, 14.734], [2.379, 6.669, 14.754], [0.378, 3.774, 14.769], [-1.648, 5.248, 14.777], [2.372, 4.512, 15.923], [-5.648, 5.921, 15.934], [0.375, 1.666, 15.943], [-3.652, 8.76, 15.932], [-1.632, 3.101, 15.982], [-1.637, 7.348, 15.996], [0.374, 5.928, 16.006], [-3.647, 4.51, 16.022], [0.37, 3.796, 17.198], [2.379, 6.637, 17.193], [-1.636, 5.22, 17.211], [0.371, 8.055, 17.206], [-3.647, 6.643, 17.172], [-1.648, 9.472, 17.178], [-5.649, 8.057, 17.154], [-3.647, 10.887, 17.157], [-1.635, 3.092, 18.426], [0.369, 5.925, 18.429], [-3.646, 4.512, 18.424], [-1.638, 7.345, 18.422], [-5.653, 5.93, 18.385], [-3.648, 8.766, 18.39], [0.369, 1.672, 18.405], [2.37, 4.51, 18.393], [0.371, 8.052, 19.642], [-1.637, 5.215, 19.648], [-1.642, 9.472, 19.615], [-3.644, 6.642, 19.611], [-3.649, 10.888, 19.616], [-5.648, 8.059, 19.607], [2.373, 6.636, 19.637], [0.367, 3.796, 19.648], [-1.632, 7.342, 20.845], [-3.641, 4.51, 20.844], [-3.64, 8.769, 20.849], [-5.652, 5.93, 20.822], [2.366, 4.512, 20.855], [0.366, 1.67, 20.865], [0.364, 5.919, 20.871], [-1.636, 3.091, 20.874]]}, "structure_relaxed_in_r2scan": {"lattice_angstrom": [[4.01, 5.671, 0.0], [-8.019, 5.671, 0.0], [-3.957, 0.543, 37.984]], "species": ["Ni", "Ni", "Ni", "Ni", "Ni", "Ni", "Ni", "Ni", "Ni", "Ni", "Ni", "Ni", "Ni", "Ni", "Ni", "Ni", "Ni", "Ni", "Ga", "As", "Ni", "Ni", "Ni", "Ni", "Ga", "As", "As", "Ga", "Ni", "Ni", "Ni", "As", "Ga", "As", "As", "Ga", "Ga", "Ga", "Ga", "Ga", "As", "As", "As", "Ga", "As", "Ga", "As", "Ga", "As", "Ga", "As", "Ga", "As", "Ga", "As", "Ga", "As", "Ga", "As", "Ga", "As", "Ga", "As", "Ga", "As", "Ga", "As", "Ga", "As", "Ga", "As", "Ga", "As", "Ga", "As", "Ga", "As", "Ga", "As", "Ga", "As", "Ga", "As", "Ga", "As", "As", "As", "As", "Ga", "Ga", "Ga", "Ga", "Ga", "Ga", "As", "As", "As", "As", "Ni", "Ni", "Ni", "Ga", "As", "As", "Ga", "Ni", "Ni", "Ni", "Ni", "Ni", "Ga", "Ni", "Ni", "Ni", "Ni", "Ni", "Ni", "Ni", "Ni", "Ni", "Ni", "Ni", "Ni", "Ni", "Ni", "Ni", "Ni", "Ni", "Ni", "Ni", "Ni", "Ni", "Ni", "Ni", "Ni", "Ni", "Ni", "Ni", "Ni", "Ni", "Ni", "Ni", "Ni", "Ni", "Ni", "Ni", "Ni", "Ni", "Ni", "Ni", "Ni", "Ni", "Ni", "Ni", "Ni", "Ni", "Ni", "Ni", "Ni", "Ni", "Ni"], "cartesian_positions_angstrom": [[0.326, 6.098, -15.905], [-1.679, 3.254, -15.89], [-5.719, 6.09, -15.871], [-1.684, 7.524, -15.89], [0.314, 1.828, -15.85], [-3.706, 8.923, -15.85], [-3.704, 4.665, -15.871], [2.322, 4.672, -15.828], [0.326, 3.943, -14.685], [-1.683, 5.418, -14.692], [2.31, 6.826, -14.665], [-3.707, 11.052, -14.641], [-5.708, 8.197, -14.61], [-1.694, 9.615, -14.615], [-3.718, 6.785, -14.61], [0.342, 8.231, -14.557], [0.29, 6.047, -13.491], [-1.697, 3.461, -13.38], [-1.66, 7.482, -13.384], [-3.68, 4.699, -13.324], [-5.698, 6.041, -13.332], [-3.705, 8.872, -13.339], [0.245, 1.83, -13.299], [2.324, 4.703, -13.234], [1.989, 7.121, -12.289], [-3.567, 10.879, -12.212], [0.239, 4.058, -12.188], [-5.645, 8.123, -12.092], [-1.534, 9.514, -11.98], [-3.597, 6.714, -12.001], [-1.507, 5.545, -11.746], [-1.921, 7.616, -10.562], [-4.371, 5.183, -10.318], [1.966, 6.999, -9.88], [-5.884, 7.162, -9.84], [-0.074, 5.694, -9.93], [-7.929, 5.838, -9.829], [-1.973, 8.417, -8.106], [-2.039, 2.863, -7.981], [-5.967, 8.594, -7.934], [-4.015, 4.251, -8.05], [-0.032, 4.241, -7.978], [-3.931, 9.918, -7.993], [-4.01, 5.671, -6.015], [-2.005, 7.088, -6.015], [0.0, 0.0, -6.015], [-6.015, 7.088, -6.015], [0.0, 5.671, -6.015], [-2.005, 1.418, -6.015], [-2.005, 8.506, -4.01], [-4.01, 4.253, -4.01], [2.005, 2.835, -4.01], [-4.01, 9.924, -4.01], [-2.005, 2.835, -4.01], [0.0, 4.253, -4.01], [-4.01, 5.671, -2.005], [-2.005, 7.088, -2.005], [0.0, 0.0, -2.005], [-6.015, 7.088, -2.005], [0.0, 5.671, -2.005], [-2.005, 1.418, -2.005], [-2.005, 8.506, 0.0], [-4.01, 4.253, 0.0], [2.005, 2.835, 0.0], [-4.01, 9.924, 0.0], [-2.005, 2.835, 0.0], [0.0, 4.253, 0.0], [-4.01, 5.671, 2.005], [-2.005, 7.088, 2.005], [0.0, 0.0, 2.005], [-6.015, 7.088, 2.005], [0.0, 5.671, 2.005], [-2.005, 1.418, 2.005], [-2.005, 8.506, 4.01], [-4.01, 4.253, 4.01], [2.005, 2.835, 4.01], [-4.01, 9.924, 4.01], [-2.005, 2.835, 4.01], [0.0, 4.253, 4.01], [-4.01, 5.671, 6.015], [-2.005, 7.088, 6.015], [0.0, 0.0, 6.015], [-6.015, 7.088, 6.015], [0.0, 5.671, 6.015], [-2.005, 1.418, 6.015], [-3.944, 9.884, 7.979], [-0.058, 4.259, 7.996], [-3.99, 4.257, 8.02], [-6.019, 8.614, 7.918], [-2.015, 2.821, 8.023], [-1.973, 8.429, 8.109], [-3.92, 11.363, 9.891], [-4.082, 5.813, 9.919], [-0.105, 5.674, 9.985], [-6.04, 7.233, 9.864], [1.99, 6.902, 9.915], [-1.969, 7.435, 10.511], [-3.227, 3.924, 11.541], [-1.375, 5.311, 11.914], [-1.487, 9.268, 12.065], [-3.533, 6.465, 12.157], [-5.528, 7.927, 12.184], [-3.486, 10.708, 12.27], [0.36, 3.872, 12.352], [2.108, 6.886, 12.352], [2.418, 4.54, 13.33], [0.308, 1.658, 13.383], [-3.617, 8.695, 13.426], [-1.674, 3.238, 13.466], [-5.653, 5.88, 13.435], [-1.58, 7.305, 13.466], [0.376, 5.902, 13.603], [-3.689, 4.527, 13.634], [-5.651, 8.038, 14.709], [-3.665, 6.644, 14.731], [0.376, 8.057, 14.74], [-3.647, 10.884, 14.744], [-1.647, 9.446, 14.74], [2.367, 6.664, 14.765], [0.367, 3.779, 14.784], [-1.656, 5.243, 14.775], [2.366, 4.51, 15.934], [-5.654, 5.926, 15.955], [0.373, 1.667, 15.952], [-3.654, 8.759, 15.954], [-1.635, 3.095, 15.98], [-1.64, 7.353, 16.003], [0.365, 5.929, 16.008], [-3.652, 4.506, 16.014], [0.367, 3.793, 17.216], [2.376, 6.637, 17.212], [-1.644, 5.218, 17.211], [0.372, 8.052, 17.212], [-3.651, 6.639, 17.19], [-1.648, 9.475, 17.196], [-5.652, 8.054, 17.185], [-3.65, 10.889, 17.186], [-1.64, 3.095, 18.444], [0.364, 5.922, 18.444], [-3.646, 4.509, 18.443], [-1.638, 7.343, 18.444], [-5.649, 5.926, 18.425], [-3.646, 8.762, 18.424], [0.364, 1.673, 18.431], [2.369, 4.51, 18.423], [0.369, 8.054, 19.665], [-1.64, 5.213, 19.669], [-1.644, 9.478, 19.641], [-3.65, 6.639, 19.642], [-3.647, 10.888, 19.644], [-5.651, 8.058, 19.631], [2.376, 6.631, 19.657], [0.369, 3.793, 19.669], [-1.639, 7.344, 20.875], [-3.641, 4.509, 20.88], [-3.64, 8.766, 20.887], [-5.656, 5.932, 20.875], [2.367, 4.51, 20.892], [0.365, 1.673, 20.902], [0.362, 5.921, 20.893], [-1.637, 3.089, 20.904]]}}, {"contact_face": "(311)", "contact_strains_percent": [2.5, -1.7], "area_angstrom2": 90.9, "formula": "As56Ga56Ni106", "electron_barrier_eV": 0.57, "hole_barrier_eV": 0.66, "interface_energy_J_per_m2": 0.71, "k_mesh": [4, 2, 1], "largest_force_eV_per_angstrom": 0.056, "relaxation_settled": true, "thickest_mixed_layer_angstrom": 1.5, "contact_atoms": 106, "contact_atoms_over_3.6_angstrom_from_the_semiconductors": 46, "structure_from_the_learned_potential": {"lattice_angstrom": [[-8.019, 0.0, 0.0], [-4.01, -11.341, 0.0], [2.126, 4.703, 39.303]], "species": ["Ni", "Ni", "Ni", "Ni", "Ni", "Ni", "Ni", "Ni", "Ni", "Ni", "Ni", "Ni", "Ni", "Ni", "Ni", "Ni", "Ni", "Ni", "Ni", "Ni", "Ni", "Ni", "Ni", "Ni", "Ni", "Ni", "Ni", "Ga", "Ga", "Ni", "Ga", "Ni", "Ni", "Ga", "Ni", "Ni", "As", "As", "As", "As", "Ni", "Ni", "Ni", "As", "As", "As", "As", "Ga", "Ga", "Ga", "Ga", "Ga", "Ga", "Ga", "Ga", "As", "As", "As", "As", "Ga", "As", "Ga", "As", "Ga", "As", "Ga", "As", "Ga", "As", "Ga", "As", "Ga", "As", "Ga", "As", "Ga", "As", "Ga", "As", "Ga", "As", "Ga", "As", "Ga", "As", "Ga", "As", "Ga", "As", "Ga", "As", "Ga", "As", "Ga", "As", "Ga", "As", "Ga", "As", "Ga", "As", "Ga", "As", "Ga", "As", "Ga", "As", "Ga", "As", "Ga", "As", "Ga", "As", "Ga", "As", "As", "As", "As", "As", "Ga", "Ga", "Ga", "Ga", "Ga", "Ga", "As", "Ga", "As", "Ga", "As", "As", "Ga", "Ga", "Ga", "Ga", "As", "As", "As", "As", "Ni", "Ni", "Ni", "As", "As", "As", "As", "Ni", "Ga", "Ni", "Ni", "Ga", "Ni", "Ga", "Ga", "Ni", "Ni", "Ni", "Ni", "Ni", "Ni", "Ni", "Ni", "Ni", "Ni", "Ni", "Ni", "Ni", "Ni", "Ni", "Ni", "Ni", "Ni", "Ni", "Ni", "Ni", "Ni", "Ni", "Ni", "Ni", "Ni", "Ni", "Ni", "Ni", "Ni", "Ni", "Ni", "Ni", "Ni", "Ni", "Ni", "Ni", "Ni", "Ni", "Ni", "Ni", "Ni", "Ni", "Ni", "Ni", "Ni", "Ni", "Ni", "Ni", "Ni", "Ni", "Ni", "Ni", "Ni", "Ni", "Ni", "Ni", "Ni", "Ni", "Ni", "Ni", "Ni", "Ni", "Ni"], "cartesian_positions_angstrom": [[-4.583, -8.571, -16.1], [-4.594, -6.05, -16.103], [-4.594, -11.067, -16.09], [-4.587, -3.543, -16.083], [-8.602, -2.257, -16.07], [-8.574, -7.306, -16.04], [-4.59, -1.006, -16.04], [-8.584, -4.754, -16.036], [-8.576, -9.841, -16.015], [-2.367, -6.053, -15.075], [-6.41, -2.285, -15.082], [-10.373, -8.562, -15.062], [-2.406, -0.996, -15.062], [-10.403, -11.098, -15.051], [-2.374, -3.5, -15.042], [-6.395, -9.799, -15.015], [-6.387, -7.324, -15.025], [-6.402, -4.789, -15.017], [-4.188, -7.332, -14.08], [-4.182, -4.851, -14.024], [-4.182, -9.775, -14.01], [-8.244, -0.926, -14.032], [-4.235, -2.377, -13.999], [-8.185, -5.981, -13.948], [-8.169, -8.581, -13.918], [-8.186, -3.453, -13.872], [-4.176, 0.205, -13.831], [-10.054, -9.86, -12.979], [-2.0, -4.753, -12.994], [-6.081, -1.094, -12.99], [-5.959, -10.985, -12.961], [-10.047, -7.258, -12.96], [-5.949, -6.138, -12.933], [-6.011, -3.69, -12.874], [-2.074, -2.161, -12.865], [-5.965, -8.612, -12.509], [-7.862, -7.193, -11.984], [-7.976, -1.915, -11.97], [-4.035, -1.334, -11.925], [-4.068, -7.328, -11.824], [-3.785, -3.717, -11.779], [-8.058, -9.564, -11.599], [-3.993, -9.714, -11.489], [-5.939, -4.209, -10.184], [-6.031, -9.762, -10.19], [-2.084, -4.278, -10.139], [-10.007, -9.819, -10.131], [-7.996, -5.629, -10.027], [-7.96, -0.22, -10.047], [-4.041, -5.726, -9.884], [-4.004, 0.007, -9.876], [-2.006, -2.905, -8.075], [-5.999, -2.888, -8.079], [-10.013, -8.499, -8.031], [-6.037, -8.501, -8.028], [-8.022, -7.066, -8.03], [-8.02, -1.475, -8.002], [-3.994, -1.459, -7.977], [-4.022, -7.149, -7.946], [-8.019, -5.671, -6.015], [-10.024, -9.924, -6.015], [-4.01, -5.671, -6.015], [-6.015, -9.924, -6.015], [-4.01, 0.0, -6.015], [-6.015, -4.253, -6.015], [0.0, 0.0, -6.015], [-2.005, -4.253, -6.015], [-6.015, -2.835, -4.01], [-8.019, -7.088, -4.01], [-2.005, -2.835, -4.01], [-4.01, -7.088, -4.01], [-6.015, -8.506, -4.01], [-4.01, -1.418, -4.01], [-10.024, -8.506, -4.01], [-8.019, -1.418, -4.01], [-4.01, 0.0, -2.005], [-6.015, -4.253, -2.005], [0.0, 0.0, -2.005], [-2.005, -4.253, -2.005], [-4.01, -5.671, -2.005], [-6.015, -9.924, -2.005], [-8.019, -5.671, -2.005], [-10.024, -9.924, -2.005], [-6.015, -8.506, 0.0], [-4.01, -1.418, 0.0], [-10.024, -8.506, 0.0], [-8.019, -1.418, 0.0], [-2.005, -2.835, 0.0], [-4.01, -7.088, 0.0], [-6.015, -2.835, 0.0], [-8.019, -7.088, 0.0], [-4.01, -5.671, 2.005], [-6.015, -9.924, 2.005], [-8.019, -5.671, 2.005], [-10.024, -9.924, 2.005], [0.0, 0.0, 2.005], [-2.005, -4.253, 2.005], [-4.01, 0.0, 2.005], [-6.015, -4.253, 2.005], [-2.005, -2.835, 4.01], [-4.01, -7.088, 4.01], [-6.015, -2.835, 4.01], [-8.019, -7.088, 4.01], [-10.024, -8.506, 4.01], [-8.019, -1.418, 4.01], [-6.015, -8.506, 4.01], [-4.01, -1.418, 4.01], [0.0, 0.0, 6.015], [-2.005, -4.253, 6.015], [-4.01, 0.0, 6.015], [-6.015, -4.253, 6.015], [-8.019, -5.671, 6.015], [-10.024, -9.924, 6.015], [-4.01, -5.671, 6.015], [-6.015, -9.924, 6.015], [-8.026, -7.085, 8.034], [-4.016, -1.417, 8.04], [-4.012, -7.071, 8.05], [-8.015, -1.417, 8.046], [-6.018, -2.824, 7.988], [-6.013, -8.487, 7.986], [-10.032, -8.499, 8.007], [-2.006, -2.827, 8.017], [-4.019, 0.021, 10.04], [-7.998, 0.017, 10.047], [-6.001, -9.971, 9.934], [-8.015, -5.727, 10.088], [-6.034, -4.274, 9.975], [-4.029, -5.699, 10.105], [-2.003, -4.299, 10.014], [-10.022, -9.891, 10.03], [-6.025, -2.816, 11.88], [-5.989, -8.557, 11.875], [-10.051, -8.462, 12.026], [-2.071, -3.053, 12.065], [-4.026, -1.302, 12.136], [-7.943, -7.11, 12.147], [-4.088, -7.044, 12.192], [-8.006, -1.24, 12.21], [-2.035, -1.196, 13.497], [-5.954, -1.041, 13.6], [-6.26, -6.553, 13.788], [-5.944, -10.149, 13.826], [-6.005, -4.17, 13.928], [-2.06, -4.765, 13.979], [-10.183, -10.026, 13.983], [-8.067, -0.126, 14.51], [-4.023, -6.546, 14.873], [-7.963, -5.012, 14.875], [-4.075, -8.999, 14.948], [-8.093, -2.5, 14.972], [-8.001, -10.126, 14.954], [-3.984, -1.379, 14.991], [-8.034, -7.611, 15.005], [-3.958, -3.942, 14.994], [-5.862, -2.644, 15.837], [-9.866, -6.312, 15.881], [-5.875, -0.092, 15.928], [-9.862, -8.844, 15.96], [-5.802, -5.231, 15.999], [-1.839, -1.288, 16.02], [-5.851, -7.706, 16.021], [-1.794, -3.785, 16.044], [-5.846, -10.192, 16.085], [-3.632, -7.647, 17.017], [-7.648, -1.315, 17.024], [-11.668, -10.185, 17.035], [-7.66, -6.358, 17.052], [-3.643, -2.612, 17.056], [-7.629, -3.853, 17.074], [-3.673, -0.075, 17.069], [-3.628, -5.143, 17.078], [-7.666, -8.91, 17.082], [-5.47, -1.36, 18.023], [-5.448, -3.866, 18.044], [-9.468, -7.615, 18.043], [-9.48, -10.165, 18.052], [-9.452, -5.116, 18.078], [-5.451, -6.399, 18.085], [-1.43, -2.58, 18.098], [-5.445, -8.903, 18.104], [-1.444, -0.083, 18.109], [-3.248, -8.904, 19.098], [-7.265, -7.634, 19.113], [-3.247, -6.394, 19.106], [-7.257, -0.078, 19.111], [-7.266, -10.162, 19.129], [-7.254, -2.592, 19.113], [-3.259, -1.346, 19.105], [-7.248, -5.115, 19.13], [-3.244, -3.865, 19.11], [-5.055, -10.159, 20.155], [-9.074, -8.9, 20.118], [-5.06, -7.637, 20.149], [-1.043, -1.334, 20.159], [-5.065, -0.091, 20.121], [-9.058, -3.861, 20.141], [-5.064, -2.602, 20.122], [-9.064, -6.381, 20.137], [-5.054, -5.119, 20.135], [-2.859, -0.086, 21.16], [-10.87, -10.16, 21.172], [-6.87, -8.898, 21.178], [-2.86, -2.605, 21.153], [-6.859, -1.335, 21.189], [-2.854, -5.122, 21.154], [-6.853, -3.861, 21.193], [-2.859, -7.642, 21.165], [-6.859, -6.379, 21.189], [-4.668, -1.346, 22.202], [-0.645, -0.073, 22.209], [-8.676, -10.174, 22.187], [-4.662, -3.857, 22.202], [-8.665, -2.606, 22.185], [-4.665, -6.37, 22.207], [-8.661, -5.127, 22.2], [-4.668, -8.895, 22.194], [-8.68, -7.646, 22.183]]}, "structure_relaxed_in_r2scan": {"lattice_angstrom": [[-8.019, 0.0, 0.0], [-4.01, -11.341, 0.0], [2.086, 4.707, 39.398]], "species": ["Ni", "Ni", "Ni", "Ni", "Ni", "Ni", "Ni", "Ni", "Ni", "Ni", "Ni", "Ni", "Ni", "Ni", "Ni", "Ni", "Ni", "Ni", "Ni", "Ni", "Ni", "Ni", "Ni", "Ni", "Ni", "Ni", "Ni", "Ga", "Ga", "Ni", "Ga", "Ni", "Ni", "Ga", "Ni", "Ni", "As", "As", "As", "As", "Ni", "Ni", "Ni", "As", "As", "As", "As", "Ga", "Ga", "Ga", "Ga", "Ga", "Ga", "Ga", "Ga", "As", "As", "As", "As", "Ga", "As", "Ga", "As", "Ga", "As", "Ga", "As", "Ga", "As", "Ga", "As", "Ga", "As", "Ga", "As", "Ga", "As", "Ga", "As", "Ga", "As", "Ga", "As", "Ga", "As", "Ga", "As", "Ga", "As", "Ga", "As", "Ga", "As", "Ga", "As", "Ga", "As", "Ga", "As", "Ga", "As", "Ga", "As", "Ga", "As", "Ga", "As", "Ga", "As", "Ga", "As", "Ga", "As", "Ga", "As", "As", "As", "As", "As", "Ga", "Ga", "Ga", "Ga", "Ga", "Ga", "As", "Ga", "As", "Ga", "As", "As", "Ga", "Ga", "Ga", "Ga", "As", "As", "As", "As", "Ni", "Ni", "Ni", "As", "As", "As", "As", "Ni", "Ga", "Ni", "Ni", "Ga", "Ni", "Ga", "Ga", "Ni", "Ni", "Ni", "Ni", "Ni", "Ni", "Ni", "Ni", "Ni", "Ni", "Ni", "Ni", "Ni", "Ni", "Ni", "Ni", "Ni", "Ni", "Ni", "Ni", "Ni", "Ni", "Ni", "Ni", "Ni", "Ni", "Ni", "Ni", "Ni", "Ni", "Ni", "Ni", "Ni", "Ni", "Ni", "Ni", "Ni", "Ni", "Ni", "Ni", "Ni", "Ni", "Ni", "Ni", "Ni", "Ni", "Ni", "Ni", "Ni", "Ni", "Ni", "Ni", "Ni", "Ni", "Ni", "Ni", "Ni", "Ni", "Ni", "Ni", "Ni", "Ni", "Ni", "Ni"], "cartesian_positions_angstrom": [[-4.575, -8.579, -16.124], [-4.581, -6.052, -16.12], [-4.59, -11.07, -16.124], [-4.585, -3.551, -16.11], [-8.592, -2.264, -16.106], [-8.573, -7.315, -16.08], [-4.585, -1.015, -16.074], [-8.588, -4.759, -16.074], [-8.581, -9.841, -16.057], [-2.369, -6.06, -15.092], [-6.409, -2.285, -15.108], [-10.38, -8.568, -15.087], [-2.393, -1.01, -15.089], [-10.418, -11.106, -15.077], [-2.382, -3.506, -15.075], [-6.39, -9.805, -15.052], [-6.381, -7.327, -15.06], [-6.402, -4.796, -15.045], [-4.192, -7.343, -14.095], [-4.185, -4.841, -14.032], [-4.192, -9.798, -14.021], [-8.249, -0.937, -14.049], [-4.238, -2.378, -14.037], [-8.198, -5.99, -13.982], [-8.178, -8.586, -13.967], [-8.197, -3.479, -13.909], [-4.188, 0.224, -13.886], [-10.064, -9.86, -12.959], [-2.011, -4.752, -12.958], [-6.09, -1.08, -12.995], [-5.974, -10.977, -12.944], [-10.043, -7.253, -12.951], [-5.959, -6.159, -12.956], [-6.006, -3.698, -12.848], [-2.074, -2.157, -12.886], [-5.967, -8.604, -12.461], [-7.859, -7.187, -11.979], [-7.963, -1.976, -11.981], [-4.029, -1.294, -11.948], [-4.085, -7.302, -11.813], [-3.784, -3.671, -11.758], [-8.095, -9.524, -11.568], [-3.98, -9.695, -11.457], [-5.923, -4.207, -10.151], [-6.03, -9.763, -10.196], [-2.109, -4.289, -10.12], [-10.014, -9.817, -10.105], [-7.997, -5.615, -10.036], [-7.934, -0.243, -10.085], [-4.046, -5.752, -9.864], [-4.009, 0.017, -9.882], [-2.008, -2.895, -8.076], [-5.998, -2.874, -8.072], [-10.009, -8.499, -8.025], [-6.047, -8.511, -8.039], [-8.025, -7.055, -8.024], [-8.02, -1.464, -8.002], [-3.993, -1.446, -7.972], [-4.025, -7.164, -7.921], [-8.019, -5.671, -6.015], [-10.024, -9.924, -6.015], [-4.01, -5.671, -6.015], [-6.015, -9.924, -6.015], [-4.01, 0.0, -6.015], [-6.015, -4.253, -6.015], [0.0, 0.0, -6.015], [-2.005, -4.253, -6.015], [-6.015, -2.835, -4.01], [-8.019, -7.088, -4.01], [-2.005, -2.835, -4.01], [-4.01, -7.088, -4.01], [-6.015, -8.506, -4.01], [-4.01, -1.418, -4.01], [-10.024, -8.506, -4.01], [-8.019, -1.418, -4.01], [-4.01, 0.0, -2.005], [-6.015, -4.253, -2.005], [0.0, 0.0, -2.005], [-2.005, -4.253, -2.005], [-4.01, -5.671, -2.005], [-6.015, -9.924, -2.005], [-8.019, -5.671, -2.005], [-10.024, -9.924, -2.005], [-6.015, -8.506, 0.0], [-4.01, -1.418, 0.0], [-10.024, -8.506, 0.0], [-8.019, -1.418, 0.0], [-2.005, -2.835, 0.0], [-4.01, -7.088, 0.0], [-6.015, -2.835, 0.0], [-8.019, -7.088, 0.0], [-4.01, -5.671, 2.005], [-6.015, -9.924, 2.005], [-8.019, -5.671, 2.005], [-10.024, -9.924, 2.005], [0.0, 0.0, 2.005], [-2.005, -4.253, 2.005], [-4.01, 0.0, 2.005], [-6.015, -4.253, 2.005], [-2.005, -2.835, 4.01], [-4.01, -7.088, 4.01], [-6.015, -2.835, 4.01], [-8.019, -7.088, 4.01], [-10.024, -8.506, 4.01], [-8.019, -1.418, 4.01], [-6.015, -8.506, 4.01], [-4.01, -1.418, 4.01], [0.0, 0.0, 6.015], [-2.005, -4.253, 6.015], [-4.01, 0.0, 6.015], [-6.015, -4.253, 6.015], [-8.019, -5.671, 6.015], [-10.024, -9.924, 6.015], [-4.01, -5.671, 6.015], [-6.015, -9.924, 6.015], [-8.025, -7.083, 8.026], [-4.02, -1.418, 8.025], [-4.012, -7.072, 8.033], [-8.015, -1.417, 8.036], [-6.021, -2.821, 7.981], [-6.013, -8.483, 7.981], [-10.031, -8.496, 8.007], [-2.006, -2.824, 8.017], [-4.026, 0.022, 10.024], [-7.991, 0.01, 10.049], [-6.002, -9.985, 9.896], [-8.017, -5.719, 10.082], [-6.037, -4.264, 9.955], [-4.035, -5.689, 10.084], [-2.007, -4.292, 10.003], [-10.023, -9.88, 10.019], [-6.022, -2.812, 11.871], [-5.988, -8.589, 11.85], [-10.055, -8.445, 12.03], [-2.1, -3.086, 12.095], [-4.02, -1.307, 12.097], [-7.92, -7.124, 12.118], [-4.113, -7.043, 12.148], [-8.01, -1.254, 12.195], [-2.041, -1.184, 13.449], [-5.931, -1.015, 13.55], [-6.246, -6.507, 13.755], [-5.937, -10.143, 13.797], [-6.001, -4.131, 13.932], [-2.065, -4.834, 13.969], [-10.186, -10.026, 13.965], [-8.062, -0.113, 14.457], [-4.018, -6.546, 14.832], [-7.951, -5.002, 14.876], [-4.068, -9.005, 14.94], [-8.062, -2.486, 14.934], [-7.999, -10.101, 14.936], [-3.971, -1.364, 14.949], [-8.013, -7.603, 14.946], [-3.938, -3.922, 14.972], [-5.835, -2.619, 15.872], [-9.843, -6.329, 15.897], [-5.855, -0.092, 15.952], [-9.845, -8.838, 15.966], [-5.788, -5.222, 16.022], [-1.823, -1.303, 16.009], [-5.839, -7.686, 16.021], [-1.778, -3.786, 16.03], [-5.832, -10.189, 16.08], [-3.621, -7.648, 17.024], [-7.641, -1.316, 17.037], [-11.663, -10.179, 17.039], [-7.642, -6.356, 17.061], [-3.614, -2.614, 17.061], [-7.632, -3.86, 17.077], [-3.652, -0.072, 17.07], [-3.618, -5.134, 17.079], [-7.654, -8.909, 17.08], [-5.448, -1.353, 18.041], [-5.438, -3.862, 18.054], [-9.454, -7.614, 18.056], [-9.467, -10.163, 18.064], [-9.447, -5.116, 18.085], [-5.435, -6.402, 18.092], [-1.422, -2.582, 18.105], [-5.441, -8.902, 18.101], [-1.433, -0.089, 18.106], [-3.243, -8.904, 19.113], [-7.249, -7.638, 19.128], [-3.238, -6.387, 19.12], [-7.249, -0.074, 19.124], [-7.254, -10.161, 19.139], [-7.245, -2.597, 19.116], [-3.24, -1.347, 19.123], [-7.243, -5.119, 19.144], [-3.237, -3.864, 19.129], [-5.062, -10.164, 20.178], [-9.072, -8.901, 20.15], [-5.057, -7.641, 20.182], [-1.041, -1.336, 20.186], [-5.065, -0.088, 20.157], [-9.061, -3.861, 20.167], [-5.057, -2.599, 20.155], [-9.069, -6.384, 20.166], [-5.059, -5.121, 20.162], [-2.878, -0.085, 21.198], [-10.892, -10.162, 21.204], [-6.885, -8.9, 21.213], [-2.87, -2.604, 21.199], [-6.876, -1.341, 21.223], [-2.874, -5.117, 21.19], [-6.873, -3.86, 21.218], [-2.874, -7.644, 21.201], [-6.877, -6.38, 21.222], [-4.694, -1.343, 22.256], [-0.678, -0.084, 22.258], [-8.705, -10.167, 22.246], [-4.691, -3.855, 22.251], [-8.696, -2.608, 22.242], [-4.694, -6.377, 22.266], [-8.698, -5.131, 22.248], [-4.696, -8.904, 22.245], [-8.708, -7.642, 22.235]]}}, {"contact_face": "(110)", "contact_strains_percent": [-1.7, -1.7], "area_angstrom2": 90.9, "formula": "As52Ga53Ni109", "electron_barrier_eV": 0.54, "hole_barrier_eV": 0.69, "interface_energy_J_per_m2": 0.93, "k_mesh": [4, 2, 1], "largest_force_eV_per_angstrom": 0.047, "relaxation_settled": true, "thickest_mixed_layer_angstrom": 3.5, "contact_atoms": 109, "contact_atoms_over_3.6_angstrom_from_the_semiconductors": 43, "structure_from_the_learned_potential": {"lattice_angstrom": [[8.019, 0.0, 0.0], [0.0, 11.341, 0.0], [-0.382, -3.447, 37.519]], "species": ["Ni", "Ni", "Ni", "Ni", "Ni", "Ni", "Ni", "Ni", "Ni", "Ni", "Ni", "Ni", "Ni", "Ni", "Ni", "Ni", "Ni", "Ni", "Ni", "Ni", "Ni", "Ni", "As", "Ni", "Ni", "Ni", "Ga", "Ni", "Ni", "Ni", "Ga", "Ni", "Ni", "Ga", "As", "Ga", "As", "Ni", "Ni", "Ni", "As", "Ga", "As", "As", "As", "Ga", "As", "Ga", "Ga", "Ga", "Ga", "Ga", "Ga", "Ga", "As", "As", "As", "As", "Ga", "As", "Ga", "As", "Ga", "As", "Ga", "As", "Ga", "As", "Ga", "As", "Ga", "As", "Ga", "As", "Ga", "As", "Ga", "As", "Ga", "As", "Ga", "As", "Ga", "As", "Ga", "As", "Ga", "As", "Ga", "As", "Ga", "As", "Ga", "As", "Ga", "As", "Ga", "As", "Ga", "As", "Ga", "As", "Ga", "As", "Ga", "As", "Ga", "As", "Ga", "As", "Ga", "As", "Ga", "As", "As", "As", "As", "As", "Ga", "Ga", "Ga", "Ga", "Ga", "Ga", "As", "Ga", "Ga", "As", "As", "Ni", "As", "Ni", "Ni", "Ni", "Ni", "As", "As", "Ni", "As", "Ni", "Ni", "Ni", "Ni", "Ga", "Ni", "Ga", "Ga", "As", "Ni", "Ga", "Ni", "Ni", "Ni", "Ni", "Ni", "Ni", "Ni", "Ni", "Ni", "Ni", "Ni", "Ni", "Ni", "Ni", "Ni", "Ni", "Ni", "Ni", "Ni", "Ni", "Ni", "Ni", "Ni", "Ni", "Ni", "Ni", "Ni", "Ni", "Ni", "Ni", "Ni", "Ni", "Ni", "Ni", "Ni", "Ni", "Ni", "Ni", "Ni", "Ni", "Ni", "Ni", "Ni", "Ni", "Ni", "Ni", "Ni", "Ni", "Ni", "Ni", "Ni", "Ni", "Ni", "Ni", "Ni", "Ni", "Ni", "Ni", "Ni", "Ni", "Ni", "Ni", "Ni", "Ni"], "cartesian_positions_angstrom": [[4.292, 4.495, -16.11], [2.101, 5.557, -16.069], [3.601, 8.65, -16.051], [0.637, 2.444, -16.055], [5.79, 7.628, -16.062], [2.847, 1.422, -16.052], [7.962, 6.604, -16.042], [6.474, 3.471, -16.055], [5.044, 0.402, -16.04], [7.23, 10.726, -16.028], [1.408, 9.703, -16.002], [0.275, 4.497, -14.852], [3.232, 10.696, -14.82], [3.94, 6.586, -14.842], [6.125, 5.536, -14.825], [2.449, 3.458, -14.818], [6.826, 1.465, -14.801], [1.78, 7.639, -14.787], [5.447, 9.66, -14.778], [1.019, 0.432, -14.758], [7.638, 8.666, -14.743], [4.658, 2.438, -14.73], [4.241, 4.54, -13.738], [7.982, 6.533, -13.586], [3.67, 8.568, -13.549], [2.164, 5.531, -13.549], [5.806, 7.499, -13.569], [7.225, 10.744, -13.547], [4.988, 0.339, -13.523], [0.625, 2.519, -13.511], [2.82, 1.455, -13.514], [1.523, 9.757, -13.407], [6.388, 3.612, -13.362], [6.78, 1.459, -12.382], [0.381, 4.533, -12.381], [1.78, 7.638, -12.359], [3.647, 10.364, -12.191], [1.008, 0.528, -12.112], [5.751, 9.252, -12.068], [6.375, 5.625, -11.772], [7.994, 9.699, -11.696], [5.256, 3.545, -11.262], [5.863, 7.478, -10.392], [2.064, 1.643, -10.238], [2.064, 6.956, -10.046], [4.164, 5.625, -10.101], [5.941, 1.388, -9.92], [7.966, 5.749, -10.019], [3.865, 11.386, -9.888], [0.13, 11.474, -9.845], [6.057, 8.47, -8.073], [1.976, 2.869, -8.065], [2.045, 8.45, -8.052], [5.994, 2.878, -7.946], [7.976, 4.289, -8.044], [4.018, 4.292, -8.018], [4.026, 9.873, -8.007], [0.049, 9.896, -7.996], [0.0, 0.0, -6.015], [6.015, 7.088, -6.015], [0.0, 5.671, -6.015], [6.015, 1.418, -6.015], [4.01, 0.0, -6.015], [2.005, 7.088, -6.015], [4.01, 5.671, -6.015], [2.005, 1.418, -6.015], [2.005, 2.835, -4.01], [0.0, 9.924, -4.01], [2.005, 8.506, -4.01], [0.0, 4.253, -4.01], [6.015, 2.835, -4.01], [4.01, 9.924, -4.01], [6.015, 8.506, -4.01], [4.01, 4.253, -4.01], [4.01, 5.671, -2.005], [2.005, 1.418, -2.005], [4.01, 11.341, -2.005], [2.005, 7.088, -2.005], [8.019, 5.671, -2.005], [6.015, 1.418, -2.005], [8.019, 11.341, -2.005], [6.015, 7.088, -2.005], [6.015, 8.506, 0.0], [4.01, 4.253, 0.0], [6.015, 2.835, 0.0], [4.01, 9.924, 0.0], [2.005, 8.506, 0.0], [0.0, 4.253, 0.0], [2.005, 2.835, 0.0], [0.0, 9.924, 0.0], [0.0, 0.0, 2.005], [6.015, 7.088, 2.005], [0.0, 5.671, 2.005], [6.015, 1.418, 2.005], [4.01, 0.0, 2.005], [2.005, 7.088, 2.005], [4.01, 5.671, 2.005], [2.005, 1.418, 2.005], [2.005, 2.835, 4.01], [0.0, 9.924, 4.01], [2.005, 8.506, 4.01], [0.0, 4.253, 4.01], [6.015, 2.835, 4.01], [4.01, 9.924, 4.01], [6.015, 8.506, 4.01], [4.01, 4.253, 4.01], [4.01, 5.671, 6.015], [2.005, 1.418, 6.015], [4.01, 0.0, 6.015], [2.005, 7.088, 6.015], [0.0, 5.671, 6.015], [6.015, 1.418, 6.015], [0.0, 0.0, 6.015], [6.015, 7.088, 6.015], [0.058, 4.233, 7.937], [7.992, 9.859, 7.99], [4.044, 4.263, 8.045], [3.94, 9.937, 8.051], [6.045, 2.874, 7.998], [2.052, 2.834, 7.98], [1.977, 8.462, 8.016], [5.922, 8.479, 8.065], [0.124, 11.474, 9.784], [0.356, 5.03, 10.224], [2.004, 7.028, 10.046], [3.986, 5.52, 10.161], [4.061, 10.973, 10.291], [1.835, 1.826, 10.191], [6.327, 1.948, 10.309], [6.584, 8.74, 10.333], [6.364, 6.456, 10.531], [6.309, 11.263, 11.388], [2.493, 8.981, 11.425], [0.157, 2.983, 11.442], [3.666, 1.529, 11.593], [0.328, 9.736, 11.646], [4.715, 8.46, 11.619], [0.354, 7.404, 11.835], [4.146, 3.829, 12.143], [4.908, 6.188, 12.435], [7.21, 5.192, 12.491], [5.799, 2.207, 12.58], [4.327, 10.475, 12.65], [2.249, 11.385, 12.85], [6.512, 9.282, 12.847], [2.643, 7.183, 12.929], [7.882, 1.114, 12.93], [1.277, 4.24, 12.973], [3.184, 5.089, 13.91], [6.818, 7.167, 13.933], [1.797, 2.142, 13.956], [0.334, 10.368, 13.971], [5.426, 4.201, 13.988], [4.628, 8.252, 13.992], [6.105, 11.404, 14.028], [7.558, 3.178, 14.052], [4.012, 1.178, 14.041], [2.477, 9.316, 14.052], [0.937, 6.199, 14.101], [4.978, 6.205, 15.227], [0.635, 8.295, 15.247], [4.299, 10.363, 15.237], [5.78, 2.138, 15.267], [6.484, 9.321, 15.26], [2.134, 11.42, 15.295], [3.594, 3.144, 15.307], [2.807, 7.225, 15.316], [7.174, 5.188, 15.325], [7.961, 1.098, 15.334], [1.38, 4.151, 15.364], [1.76, 2.111, 16.537], [3.191, 5.194, 16.526], [0.996, 6.233, 16.556], [2.466, 9.325, 16.502], [3.946, 1.083, 16.51], [5.383, 4.176, 16.521], [4.645, 8.288, 16.479], [6.118, 11.395, 16.503], [7.575, 3.136, 16.564], [6.829, 7.261, 16.498], [0.286, 10.357, 16.488], [3.568, 3.143, 17.767], [5.019, 6.239, 17.737], [2.832, 7.266, 17.768], [4.287, 10.349, 17.729], [5.753, 2.11, 17.762], [7.206, 5.209, 17.78], [6.471, 9.321, 17.726], [7.936, 1.071, 17.78], [1.378, 4.176, 17.801], [0.637, 8.296, 17.742], [2.099, 11.381, 17.756], [5.394, 4.182, 18.992], [6.845, 7.27, 18.993], [4.654, 8.292, 18.979], [6.098, 11.375, 18.987], [7.576, 3.148, 19.024], [1.016, 6.245, 19.02], [0.266, 10.343, 18.982], [1.738, 2.105, 19.005], [3.209, 5.213, 19.003], [2.46, 9.32, 18.979], [3.92, 1.066, 18.974], [7.224, 5.225, 20.263], [0.644, 8.294, 20.247], [6.466, 9.316, 20.218], [7.919, 1.067, 20.232], [1.388, 4.188, 20.257], [2.842, 7.271, 20.242], [2.081, 11.368, 20.22], [3.57, 3.142, 20.22], [5.034, 6.244, 20.239], [4.277, 10.334, 20.225], [5.748, 2.107, 20.228]]}, "structure_relaxed_in_r2scan": {"lattice_angstrom": [[8.019, 0.0, 0.0], [0.0, 11.341, 0.0], [-0.38, -3.443, 37.6]], "species": ["Ni", "Ni", "Ni", "Ni", "Ni", "Ni", "Ni", "Ni", "Ni", "Ni", "Ni", "Ni", "Ni", "Ni", "Ni", "Ni", "Ni", "Ni", "Ni", "Ni", "Ni", "Ni", "As", "Ni", "Ni", "Ni", "Ga", "Ni", "Ni", "Ni", "Ga", "Ni", "Ni", "Ga", "As", "Ga", "As", "Ni", "Ni", "Ni", "As", "Ga", "As", "As", "As", "Ga", "As", "Ga", "Ga", "Ga", "Ga", "Ga", "Ga", "Ga", "As", "As", "As", "As", "Ga", "As", "Ga", "As", "Ga", "As", "Ga", "As", "Ga", "As", "Ga", "As", "Ga", "As", "Ga", "As", "Ga", "As", "Ga", "As", "Ga", "As", "Ga", "As", "Ga", "As", "Ga", "As", "Ga", "As", "Ga", "As", "Ga", "As", "Ga", "As", "Ga", "As", "Ga", "As", "Ga", "As", "Ga", "As", "Ga", "As", "Ga", "As", "Ga", "As", "Ga", "As", "Ga", "As", "Ga", "As", "As", "As", "As", "As", "Ga", "Ga", "Ga", "Ga", "Ga", "Ga", "As", "Ga", "Ga", "As", "As", "Ni", "As", "Ni", "Ni", "Ni", "Ni", "As", "As", "Ni", "As", "Ni", "Ni", "Ni", "Ni", "Ga", "Ni", "Ga", "Ga", "As", "Ni", "Ga", "Ni", "Ni", "Ni", "Ni", "Ni", "Ni", "Ni", "Ni", "Ni", "Ni", "Ni", "Ni", "Ni", "Ni", "Ni", "Ni", "Ni", "Ni", "Ni", "Ni", "Ni", "Ni", "Ni", "Ni", "Ni", "Ni", "Ni", "Ni", "Ni", "Ni", "Ni", "Ni", "Ni", "Ni", "Ni", "Ni", "Ni", "Ni", "Ni", "Ni", "Ni", "Ni", "Ni", "Ni", "Ni", "Ni", "Ni", "Ni", "Ni", "Ni", "Ni", "Ni", "Ni", "Ni", "Ni", "Ni", "Ni", "Ni", "Ni", "Ni", "Ni", "Ni", "Ni", "Ni"], "cartesian_positions_angstrom": [[4.299, 4.488, -16.135], [2.106, 5.553, -16.096], [3.596, 8.642, -16.084], [0.644, 2.443, -16.084], [5.787, 7.62, -16.086], [2.847, 1.419, -16.082], [7.964, 6.6, -16.078], [6.488, 3.47, -16.082], [5.045, 0.395, -16.08], [7.223, 10.718, -16.059], [1.405, 9.69, -16.038], [0.284, 4.499, -14.888], [3.24, 10.688, -14.873], [3.941, 6.585, -14.861], [6.132, 5.536, -14.845], [2.45, 3.46, -14.836], [6.828, 1.451, -14.838], [1.778, 7.626, -14.821], [5.445, 9.661, -14.8], [1.012, 0.413, -14.786], [7.638, 8.664, -14.776], [4.663, 2.437, -14.752], [4.245, 4.541, -13.727], [7.988, 6.533, -13.611], [3.659, 8.572, -13.581], [2.162, 5.531, -13.542], [5.801, 7.489, -13.54], [7.232, 10.729, -13.554], [4.995, 0.336, -13.548], [0.618, 2.524, -13.539], [2.818, 1.444, -13.506], [1.518, 9.762, -13.424], [6.402, 3.619, -13.376], [6.777, 1.458, -12.392], [0.385, 4.534, -12.358], [1.785, 7.64, -12.351], [3.627, 10.382, -12.209], [1.007, 0.53, -12.11], [5.735, 9.253, -12.052], [6.408, 5.659, -11.756], [7.999, 9.684, -11.675], [5.283, 3.58, -11.278], [5.844, 7.488, -10.379], [2.057, 1.656, -10.225], [2.078, 6.938, -10.039], [4.182, 5.607, -10.092], [5.941, 1.418, -9.907], [7.955, 5.765, -9.998], [3.865, 11.4, -9.906], [0.118, 11.498, -9.838], [6.05, 8.476, -8.07], [1.962, 2.87, -8.057], [2.05, 8.45, -8.063], [5.984, 2.888, -7.933], [7.969, 4.294, -8.026], [4.003, 4.291, -8.001], [4.027, 9.886, -8.005], [0.046, 9.897, -7.998], [0.0, 0.0, -6.015], [6.015, 7.088, -6.015], [0.0, 5.671, -6.015], [6.015, 1.418, -6.015], [4.01, 0.0, -6.015], [2.005, 7.088, -6.015], [4.01, 5.671, -6.015], [2.005, 1.418, -6.015], [2.005, 2.835, -4.01], [0.0, 9.924, -4.01], [2.005, 8.506, -4.01], [0.0, 4.253, -4.01], [6.015, 2.835, -4.01], [4.01, 9.924, -4.01], [6.015, 8.506, -4.01], [4.01, 4.253, -4.01], [4.01, 5.671, -2.005], [2.005, 1.418, -2.005], [4.01, 11.341, -2.005], [2.005, 7.088, -2.005], [8.019, 5.671, -2.005], [6.015, 1.418, -2.005], [8.019, 11.341, -2.005], [6.015, 7.088, -2.005], [6.015, 8.506, 0.0], [4.01, 4.253, 0.0], [6.015, 2.835, 0.0], [4.01, 9.924, 0.0], [2.005, 8.506, 0.0], [0.0, 4.253, 0.0], [2.005, 2.835, 0.0], [0.0, 9.924, 0.0], [0.0, 0.0, 2.005], [6.015, 7.088, 2.005], [0.0, 5.671, 2.005], [6.015, 1.418, 2.005], [4.01, 0.0, 2.005], [2.005, 7.088, 2.005], [4.01, 5.671, 2.005], [2.005, 1.418, 2.005], [2.005, 2.835, 4.01], [0.0, 9.924, 4.01], [2.005, 8.506, 4.01], [0.0, 4.253, 4.01], [6.015, 2.835, 4.01], [4.01, 9.924, 4.01], [6.015, 8.506, 4.01], [4.01, 4.253, 4.01], [4.01, 5.671, 6.015], [2.005, 1.418, 6.015], [4.01, 0.0, 6.015], [2.005, 7.088, 6.015], [0.0, 5.671, 6.015], [6.015, 1.418, 6.015], [0.0, 0.0, 6.015], [6.015, 7.088, 6.015], [0.06, 4.238, 7.938], [7.982, 9.854, 7.963], [4.035, 4.249, 8.009], [3.928, 9.939, 8.033], [6.049, 2.871, 8.007], [2.046, 2.829, 7.98], [1.966, 8.463, 8.014], [5.908, 8.475, 8.08], [0.101, 11.467, 9.759], [0.392, 5.052, 10.236], [2.03, 7.038, 10.037], [3.984, 5.487, 10.136], [4.089, 10.945, 10.277], [1.843, 1.79, 10.168], [6.369, 1.965, 10.318], [6.579, 8.681, 10.348], [6.327, 6.403, 10.516], [6.258, 11.255, 11.365], [2.496, 9.021, 11.434], [0.205, 2.98, 11.423], [3.692, 1.503, 11.562], [0.324, 9.75, 11.609], [4.718, 8.456, 11.62], [0.391, 7.402, 11.806], [4.119, 3.842, 12.113], [4.911, 6.204, 12.451], [7.216, 5.167, 12.451], [5.786, 2.237, 12.59], [4.327, 10.457, 12.68], [2.24, 11.375, 12.806], [6.527, 9.28, 12.849], [2.638, 7.201, 12.916], [7.858, 1.109, 12.896], [1.295, 4.232, 12.97], [3.197, 5.108, 13.905], [6.832, 7.154, 13.887], [1.766, 2.128, 13.94], [0.331, 10.374, 13.98], [5.422, 4.218, 14.005], [4.643, 8.253, 14.017], [6.091, 11.4, 14.034], [7.547, 3.182, 14.062], [4.0, 1.173, 14.042], [2.482, 9.32, 14.073], [0.947, 6.195, 14.109], [4.986, 6.203, 15.252], [0.641, 8.292, 15.256], [4.299, 10.358, 15.26], [5.766, 2.133, 15.274], [6.484, 9.322, 15.28], [2.134, 11.422, 15.295], [3.587, 3.139, 15.306], [2.813, 7.229, 15.336], [7.182, 5.191, 15.336], [7.945, 1.095, 15.336], [1.383, 4.149, 15.372], [1.754, 2.107, 16.543], [3.192, 5.191, 16.547], [1.004, 6.228, 16.567], [2.469, 9.327, 16.517], [3.941, 1.082, 16.521], [5.383, 4.17, 16.533], [4.648, 8.29, 16.51], [6.121, 11.393, 16.521], [7.574, 3.127, 16.566], [6.835, 7.262, 16.517], [0.29, 10.355, 16.501], [3.57, 3.14, 17.792], [5.018, 6.234, 17.773], [2.837, 7.262, 17.795], [4.293, 10.353, 17.76], [5.756, 2.104, 17.788], [7.207, 5.207, 17.796], [6.479, 9.32, 17.764], [7.944, 1.068, 17.802], [1.378, 4.173, 17.819], [0.646, 8.292, 17.768], [2.108, 11.38, 17.782], [5.392, 4.175, 19.021], [6.848, 7.267, 19.027], [4.661, 8.291, 19.012], [6.111, 11.379, 19.017], [7.578, 3.143, 19.038], [1.016, 6.238, 19.046], [0.279, 10.347, 19.011], [1.744, 2.104, 19.029], [3.207, 5.203, 19.038], [2.468, 9.316, 19.011], [3.929, 1.067, 19.011], [7.221, 5.219, 20.292], [0.645, 8.295, 20.282], [6.474, 9.318, 20.261], [7.928, 1.071, 20.272], [1.382, 4.178, 20.29], [2.837, 7.266, 20.273], [2.097, 11.369, 20.261], [3.572, 3.14, 20.263], [5.036, 6.237, 20.283], [4.29, 10.334, 20.264], [5.751, 2.107, 20.272]]}}, {"contact_face": "(100)", "contact_strains_percent": [-0.1, -5.9], "area_angstrom2": 68.2, "formula": "As42Ga42Ni97", "electron_barrier_eV": 0.62, "hole_barrier_eV": 0.61, "interface_energy_J_per_m2": 0.78, "k_mesh": [4, 4, 1], "largest_force_eV_per_angstrom": 0.03, "relaxation_settled": true, "thickest_mixed_layer_angstrom": 1.7, "contact_atoms": 97, "contact_atoms_over_3.6_angstrom_from_the_semiconductors": 57, "structure_from_the_learned_potential": {"lattice_angstrom": [[4.01, 5.671, 0.0], [-8.019, 5.671, 0.0], [-1.246, 2.232, 42.371]], "species": ["Ni", "Ni", "Ni", "Ni", "Ni", "Ni", "Ni", "Ni", "Ni", "Ni", "Ni", "Ni", "Ni", "Ni", "Ni", "Ni", "Ni", "Ni", "Ni", "Ni", "Ni", "Ga", "Ni", "As", "As", "As", "Ga", "Ga", "Ni", "As", "Ga", "Ga", "Ga", "As", "As", "As", "As", "As", "Ga", "Ga", "Ga", "Ga", "Ga", "Ga", "As", "As", "As", "Ga", "As", "Ga", "As", "Ga", "As", "Ga", "As", "Ga", "As", "Ga", "As", "Ga", "As", "Ga", "As", "Ga", "As", "Ga", "As", "Ga", "As", "Ga", "As", "Ga", "As", "Ga", "As", "Ga", "As", "Ga", "As", "Ga", "As", "Ga", "As", "Ga", "As", "Ga", "As", "Ga", "As", "As", "As", "As", "Ga", "Ga", "Ga", "Ga", "Ga", "As", "As", "Ga", "As", "Ni", "Ni", "As", "Ga", "Ga", "As", "Ga", "As", "Ni", "Ni", "Ni", "Ni", "Ni", "Ni", "Ni", "Ni", "Ni", "Ni", "Ni", "Ni", "Ni", "Ni", "Ni", "Ni", "Ni", "Ni", "Ni", "Ni", "Ni", "Ni", "Ni", "Ni", "Ni", "Ni", "Ni", "Ni", "Ni", "Ni", "Ni", "Ni", "Ni", "Ni", "Ni", "Ni", "Ni", "Ni", "Ni", "Ni", "Ni", "Ni", "Ni", "Ni", "Ni", "Ni", "Ni", "Ni", "Ni", "Ni", "Ni", "Ni", "Ni", "Ni", "Ni", "Ni", "Ni", "Ni", "Ni", "Ni", "Ni", "Ni", "Ni", "Ni", "Ni", "Ni", "Ni", "Ni", "Ni", "Ni", "Ni", "Ni"], "cartesian_positions_angstrom": [[1.223, 6.272, -17.719], [-0.777, 3.397, -17.715], [-0.466, 1.077, -17.696], [1.514, 3.937, -17.665], [-3.087, 2.926, -17.62], [-5.792, 4.833, -17.56], [-1.062, 5.722, -17.587], [-6.17, 7.245, -17.569], [-3.803, 7.674, -17.543], [-1.41, 8.089, -17.551], [-4.169, 10.082, -17.546], [-3.425, 5.273, -17.534], [-2.864, 9.031, -15.795], [-7.091, 5.786, -15.8], [-4.474, 3.875, -15.785], [-2.362, 6.578, -15.796], [-5.328, 8.808, -15.796], [-4.751, 6.33, -15.746], [2.497, 5.807, -15.763], [-1.983, 4.043, -15.745], [0.116, 2.386, -15.728], [0.367, 4.747, -15.717], [0.254, 7.183, -15.709], [-1.86, 2.076, -14.526], [-1.441, 7.99, -14.299], [-6.207, 7.344, -14.294], [-4.256, 10.234, -14.237], [-3.403, 5.207, -14.131], [-0.962, 5.672, -13.983], [-0.054, 4.414, -12.215], [-1.927, 2.845, -12.042], [-6.161, 8.495, -12.028], [-1.904, 8.582, -11.92], [-3.911, 4.319, -11.919], [-4.041, 9.781, -11.912], [2.0, 7.056, -10.068], [-6.058, 7.068, -10.036], [-1.94, 7.091, -9.998], [0.013, 5.609, -10.076], [-4.036, 11.325, -9.984], [-3.975, 5.75, -9.967], [-1.999, 2.822, -8.044], [-6.037, 8.496, -8.022], [-1.984, 8.524, -8.005], [-0.002, 4.25, -8.031], [-3.994, 4.269, -8.013], [-4.018, 9.898, -8.007], [-4.01, 5.671, -6.015], [-2.005, 7.088, -6.015], [0.0, 0.0, -6.015], [-6.015, 7.088, -6.015], [0.0, 5.671, -6.015], [-2.005, 1.418, -6.015], [-2.005, 8.506, -4.01], [-4.01, 4.253, -4.01], [2.005, 2.835, -4.01], [-4.01, 9.924, -4.01], [-2.005, 2.835, -4.01], [0.0, 4.253, -4.01], [-4.01, 5.671, -2.005], [-2.005, 7.088, -2.005], [0.0, 0.0, -2.005], [-6.015, 7.088, -2.005], [0.0, 5.671, -2.005], [-2.005, 1.418, -2.005], [-2.005, 8.506, 0.0], [-4.01, 4.253, 0.0], [2.005, 2.835, 0.0], [-4.01, 9.924, 0.0], [-2.005, 2.835, 0.0], [0.0, 4.253, 0.0], [-4.01, 5.671, 2.005], [-2.005, 7.088, 2.005], [0.0, 0.0, 2.005], [-6.015, 7.088, 2.005], [0.0, 5.671, 2.005], [-2.005, 1.418, 2.005], [-2.005, 8.506, 4.01], [-4.01, 4.253, 4.01], [2.005, 2.835, 4.01], [-4.01, 9.924, 4.01], [-2.005, 2.835, 4.01], [0.0, 4.253, 4.01], [-4.01, 5.671, 6.015], [-2.005, 7.088, 6.015], [0.0, 0.0, 6.015], [-6.015, 7.088, 6.015], [0.0, 5.671, 6.015], [-2.005, 1.418, 6.015], [-4.028, 4.242, 7.998], [-0.008, 4.178, 8.01], [-3.992, 9.958, 8.066], [-2.011, 8.539, 7.995], [-2.048, 2.839, 7.991], [-5.972, 8.503, 8.027], [-0.079, 5.643, 9.942], [-3.944, 11.514, 9.98], [1.954, 7.029, 9.944], [-2.04, 7.096, 9.958], [-3.896, 5.424, 10.112], [-5.87, 7.12, 10.046], [-1.054, 7.22, 12.104], [-3.107, 4.373, 12.174], [-0.663, 4.694, 12.262], [1.429, 7.609, 12.24], [-5.987, 8.294, 12.257], [-1.337, 9.507, 12.343], [-3.416, 6.736, 12.374], [-4.084, 11.258, 12.485], [0.662, 3.732, 13.882], [0.327, 6.121, 13.9], [-5.066, 9.858, 13.937], [-1.673, 3.309, 13.947], [-7.051, 7.047, 13.981], [-2.679, 10.361, 14.005], [-2.013, 5.68, 14.016], [-0.006, 8.49, 14.007], [2.624, 6.61, 14.003], [-2.369, 8.045, 14.07], [-4.714, 7.548, 14.076], [-4.381, 5.211, 14.086], [1.634, 5.183, 15.754], [-0.369, 2.351, 15.768], [-0.667, 4.7, 15.782], [-6.075, 8.506, 15.788], [1.318, 7.542, 15.79], [-1.0, 7.061, 15.801], [-3.008, 4.227, 15.807], [-4.045, 11.316, 15.8], [-3.72, 8.966, 15.816], [-5.716, 6.141, 15.824], [-1.355, 9.435, 15.838], [-3.346, 6.595, 15.839], [0.323, 6.121, 17.588], [-1.686, 3.283, 17.591], [-0.013, 8.482, 17.606], [-2.36, 8.015, 17.598], [-2.011, 5.644, 17.6], [-4.364, 5.181, 17.599], [-2.706, 10.384, 17.596], [-5.052, 9.914, 17.583], [-4.715, 7.552, 17.592], [-7.057, 7.078, 17.586], [2.648, 6.597, 17.585], [0.64, 3.765, 17.586], [-1.024, 7.069, 19.385], [-3.029, 4.234, 19.387], [-1.37, 9.44, 19.385], [-3.713, 8.967, 19.379], [-3.374, 6.603, 19.381], [-5.716, 6.134, 19.382], [-4.036, 11.324, 19.385], [1.656, 5.174, 19.388], [-6.043, 8.489, 19.384], [-0.35, 2.338, 19.39], [1.324, 7.535, 19.391], [-0.682, 4.7, 19.39], [-2.388, 8.03, 21.165], [-4.39, 5.195, 21.167], [-2.716, 10.388, 21.187], [-5.03, 9.9, 21.201], [-4.719, 7.553, 21.186], [-7.035, 7.064, 21.203], [2.672, 6.58, 21.186], [0.327, 6.115, 21.166], [0.668, 3.748, 21.184], [-1.68, 3.278, 21.169], [-0.032, 8.491, 21.158], [-2.034, 5.657, 21.158], [-3.706, 8.956, 23.019], [-5.714, 6.125, 23.007], [-4.033, 11.312, 23.041], [1.663, 5.174, 22.993], [-6.03, 8.487, 23.035], [-0.337, 2.33, 22.986], [1.326, 7.532, 22.932], [-1.038, 7.077, 22.911], [-0.673, 4.701, 22.931], [-3.042, 4.242, 22.915], [-1.385, 9.442, 22.952], [-3.386, 6.611, 22.956]]}, "structure_relaxed_in_r2scan": {"lattice_angstrom": [[4.01, 5.671, 0.0], [-8.019, 5.671, 0.0], [-1.248, 2.232, 42.406]], "species": ["Ni", "Ni", "Ni", "Ni", "Ni", "Ni", "Ni", "Ni", "Ni", "Ni", "Ni", "Ni", "Ni", "Ni", "Ni", "Ni", "Ni", "Ni", "Ni", "Ni", "Ni", "Ga", "Ni", "As", "As", "As", "Ga", "Ga", "Ni", "As", "Ga", "Ga", "Ga", "As", "As", "As", "As", "As", "Ga", "Ga", "Ga", "Ga", "Ga", "Ga", "As", "As", "As", "Ga", "As", "Ga", "As", "Ga", "As", "Ga", "As", "Ga", "As", "Ga", "As", "Ga", "As", "Ga", "As", "Ga", "As", "Ga", "As", "Ga", "As", "Ga", "As", "Ga", "As", "Ga", "As", "Ga", "As", "Ga", "As", "Ga", "As", "Ga", "As", "Ga", "As", "Ga", "As", "Ga", "As", "As", "As", "As", "Ga", "Ga", "Ga", "Ga", "Ga", "As", "As", "Ga", "As", "Ni", "Ni", "As", "Ga", "Ga", "As", "Ga", "As", "Ni", "Ni", "Ni", "Ni", "Ni", "Ni", "Ni", "Ni", "Ni", "Ni", "Ni", "Ni", "Ni", "Ni", "Ni", "Ni", "Ni", "Ni", "Ni", "Ni", "Ni", "Ni", "Ni", "Ni", "Ni", "Ni", "Ni", "Ni", "Ni", "Ni", "Ni", "Ni", "Ni", "Ni", "Ni", "Ni", "Ni", "Ni", "Ni", "Ni", "Ni", "Ni", "Ni", "Ni", "Ni", "Ni", "Ni", "Ni", "Ni", "Ni", "Ni", "Ni", "Ni", "Ni", "Ni", "Ni", "Ni", "Ni", "Ni", "Ni", "Ni", "Ni", "Ni", "Ni", "Ni", "Ni", "Ni", "Ni", "Ni", "Ni", "Ni", "Ni"], "cartesian_positions_angstrom": [[1.226, 6.264, -17.712], [-0.775, 3.402, -17.711], [-0.461, 1.078, -17.694], [1.522, 3.928, -17.68], [-3.09, 2.93, -17.624], [-5.792, 4.832, -17.573], [-1.068, 5.731, -17.613], [-6.161, 7.236, -17.583], [-3.8, 7.674, -17.558], [-1.415, 8.097, -17.566], [-4.163, 10.079, -17.557], [-3.432, 5.277, -17.555], [-2.857, 9.042, -15.802], [-7.101, 5.793, -15.803], [-4.464, 3.881, -15.784], [-2.379, 6.585, -15.811], [-5.316, 8.804, -15.793], [-4.749, 6.318, -15.754], [2.506, 5.809, -15.741], [-1.989, 4.06, -15.744], [0.132, 2.401, -15.716], [0.378, 4.753, -15.681], [0.248, 7.184, -15.709], [-1.855, 2.078, -14.52], [-1.452, 7.981, -14.286], [-6.194, 7.34, -14.274], [-4.249, 10.232, -14.212], [-3.394, 5.217, -14.101], [-0.974, 5.688, -13.966], [-0.06, 4.415, -12.204], [-1.924, 2.838, -12.054], [-6.169, 8.497, -12.022], [-1.918, 8.582, -11.911], [-3.92, 4.305, -11.905], [-4.051, 9.783, -11.883], [1.993, 7.061, -10.06], [-6.058, 7.07, -10.024], [-1.941, 7.091, -9.988], [0.009, 5.603, -10.071], [-4.04, 11.333, -9.975], [-3.978, 5.753, -9.968], [-2.003, 2.82, -8.046], [-6.035, 8.495, -8.02], [-1.985, 8.524, -8.005], [-0.003, 4.25, -8.024], [-3.994, 4.273, -8.012], [-4.018, 9.901, -8.0], [-4.01, 5.671, -6.015], [-2.005, 7.088, -6.015], [0.0, 0.0, -6.015], [-6.015, 7.088, -6.015], [0.0, 5.671, -6.015], [-2.005, 1.418, -6.015], [-2.005, 8.506, -4.01], [-4.01, 4.253, -4.01], [2.005, 2.835, -4.01], [-4.01, 9.924, -4.01], [-2.005, 2.835, -4.01], [0.0, 4.253, -4.01], [-4.01, 5.671, -2.005], [-2.005, 7.088, -2.005], [0.0, 0.0, -2.005], [-6.015, 7.088, -2.005], [0.0, 5.671, -2.005], [-2.005, 1.418, -2.005], [-2.005, 8.506, 0.0], [-4.01, 4.253, 0.0], [2.005, 2.835, 0.0], [-4.01, 9.924, 0.0], [-2.005, 2.835, 0.0], [0.0, 4.253, 0.0], [-4.01, 5.671, 2.005], [-2.005, 7.088, 2.005], [0.0, 0.0, 2.005], [-6.015, 7.088, 2.005], [0.0, 5.671, 2.005], [-2.005, 1.418, 2.005], [-2.005, 8.506, 4.01], [-4.01, 4.253, 4.01], [2.005, 2.835, 4.01], [-4.01, 9.924, 4.01], [-2.005, 2.835, 4.01], [0.0, 4.253, 4.01], [-4.01, 5.671, 6.015], [-2.005, 7.088, 6.015], [0.0, 0.0, 6.015], [-6.015, 7.088, 6.015], [0.0, 5.671, 6.015], [-2.005, 1.418, 6.015], [-4.022, 4.25, 7.983], [-0.002, 4.173, 7.981], [-3.987, 9.961, 8.052], [-2.002, 8.542, 7.985], [-2.045, 2.839, 7.984], [-5.968, 8.509, 8.014], [-0.078, 5.64, 9.914], [-3.944, 11.511, 9.974], [1.949, 7.029, 9.92], [-2.019, 7.09, 9.916], [-3.896, 5.461, 10.089], [-5.878, 7.137, 10.026], [-1.068, 7.22, 12.092], [-3.108, 4.372, 12.148], [-0.676, 4.705, 12.23], [1.426, 7.61, 12.221], [-5.978, 8.292, 12.236], [-1.341, 9.507, 12.286], [-3.415, 6.733, 12.359], [-4.079, 11.239, 12.459], [0.65, 3.73, 13.875], [0.322, 6.124, 13.918], [-5.07, 9.854, 13.936], [-1.685, 3.307, 13.979], [-7.049, 7.047, 13.98], [-2.666, 10.355, 14.006], [-2.018, 5.676, 14.035], [-0.022, 8.495, 14.003], [2.626, 6.61, 13.998], [-2.372, 8.035, 14.087], [-4.713, 7.544, 14.081], [-4.376, 5.207, 14.093], [1.64, 5.18, 15.76], [-0.365, 2.343, 15.777], [-0.667, 4.698, 15.789], [-6.072, 8.503, 15.784], [1.315, 7.539, 15.788], [-1.008, 7.065, 15.81], [-3.02, 4.226, 15.812], [-4.04, 11.312, 15.802], [-3.718, 8.966, 15.819], [-5.714, 6.137, 15.827], [-1.362, 9.435, 15.843], [-3.351, 6.594, 15.844], [0.323, 6.123, 17.581], [-1.689, 3.283, 17.587], [-0.014, 8.483, 17.611], [-2.36, 8.019, 17.598], [-2.014, 5.643, 17.602], [-4.366, 5.179, 17.599], [-2.707, 10.385, 17.606], [-5.049, 9.908, 17.587], [-4.714, 7.551, 17.598], [-7.054, 7.073, 17.591], [2.653, 6.592, 17.59], [0.641, 3.762, 17.589], [-1.023, 7.069, 19.39], [-3.027, 4.232, 19.391], [-1.367, 9.438, 19.396], [-3.711, 8.964, 19.396], [-3.37, 6.6, 19.39], [-5.71, 6.131, 19.396], [-4.034, 11.323, 19.396], [1.654, 5.172, 19.399], [-6.043, 8.486, 19.392], [-0.353, 2.341, 19.401], [1.322, 7.535, 19.394], [-0.685, 4.704, 19.392], [-2.381, 8.026, 21.186], [-4.38, 5.186, 21.192], [-2.71, 10.384, 21.204], [-5.03, 9.901, 21.226], [-4.716, 7.546, 21.206], [-7.038, 7.066, 21.225], [2.665, 6.586, 21.2], [0.322, 6.118, 21.182], [0.662, 3.751, 21.197], [-1.683, 3.283, 21.195], [-0.026, 8.491, 21.181], [-2.032, 5.654, 21.179], [-3.704, 8.956, 23.034], [-5.707, 6.117, 23.026], [-4.033, 11.321, 23.057], [1.658, 5.177, 23.012], [-6.037, 8.482, 23.052], [-0.347, 2.342, 23.01], [1.322, 7.533, 22.966], [-1.032, 7.074, 22.936], [-0.676, 4.706, 22.963], [-3.036, 4.238, 22.958], [-1.375, 9.435, 22.985], [-3.376, 6.605, 22.984]]}}], "notes_on_the_results": {"notes": ["in all of its cells the two crystals have mixed, so the interface isn't abrupt: the barrier there is that of the mixed layer found, and not of the contact's own crystal and face, and the interface energy includes the heat of that reaction, as far as this thin cell and short search let it go", "the calculated gap is 0.2 to 0.4 eV narrower than the measured one", "the learned potential has no spin; in r²SCAN the moments were started parallel, and some may have turned over; no other start was tried, though another order may lie lower, and the real crystal may be antiferromagnetic or nonmagnetic"]}, "run_times": ["structure search with the learned potential PET-MAD, 8 runs (118 to 230 atoms): 681 to 1,417 s each on 16 vCPUs (AMD EPYC).", "r²SCAN relaxation in our DFT code (161 atoms): 854 s on 16 vCPUs (AMD EPYC).", "r²SCAN single point in our DFT code (161 atoms): 4,824 s on 60 vCPUs (Intel Xeon).", "r²SCAN relaxation in our DFT code, 3 runs (181 to 218 atoms): 467 to 599 s each on 60 vCPUs (AMD EPYC, Intel Xeon).", "r²SCAN single point in our DFT code, 3 runs (181 to 218 atoms): 516 to 920 s each on 60 vCPUs (AMD EPYC, Intel Xeon).", "r²SCAN relaxation of the bulk contact, strained and unstrained, in our DFT code, 4 runs (1 atoms): 18 to 45 s each on 4 vCPUs (AMD EPYC)."]}